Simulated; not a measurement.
{"formula": "Sr2Nb2O7", "space_group": "Cmc2_1", "property": "core-level binding energy in X-ray photoemission", "of": {"line": "Nb 3d5/2"}, "method": {"name": "HSE06 without the valence electrons' spin–orbit coupling, with a core electron taken out of one atom in a supercell of 88 atoms, and the valence electrons relaxed (ΔSCF)", "program": "dft", "known_error": "In our tests without moments, this calculation in HSE06 put 15 measured lines of elements past Ti too low by 0.4 to 2.8 eV, so only differences between one element's crystals should be set against measurements."}, "notes": ["The hole leaves the supercell charged. The DFT code adds 0.42 eV for its periodic images, with the electrons' permittivity of 4.1 to 4.6 that it gives in r²SCAN.", "Counted from the valence band's top, an energy tells as much of that top as of the atom's charge, and a spectrum that is counted from the Fermi level would lie higher.", "The sites of Nb are numbered as the structure lists them, and a value without a site is the mean over its atoms.", "The energies are the calculation's own, with no measured line to set their scale. In the supercell, the DFT code's search for a lower state of the electrons was off. Satellites, vibrations and surfaces are left out.", "The remaining notes are on the crystal's structure and ground state.", "In a wide-gap oxide of Ti, V, Nb, Ta, Mo or W, the gap in r²SCAN is typically 0 to 15% below the measured edge of absorption, by our tests."], "values": {"binding_energy_from_the_valence_band_top_eV": 203.0, "binding_energy_from_the_valence_band_top_by_site_eV": {"Nb1": 202.92, "Nb2": 203.08}, "counted_from": "the valence band's top"}, "structure": {"cell": {"a": 3.961, "b": 26.88, "c": 5.736}, "sites": [["Sr", "4a", 0, 0.0515, 0], ["Sr", "4a", 0, 0.2078, 0.4339], ["Nb", "4a", 0, 0.3383, 0.4677], ["Nb", "4a", 0, 0.4419, 0.9989], ["O", "4a", 0, 0.0486, 0.5265], ["O", "4a", 0, 0.1508, 0.0029], ["O", "4a", 0, 0.2855, 0.6798], ["O", "4a", 0, 0.3001, 0.2056], ["O", "4a", 0, 0.3895, 0.7947], ["O", "4a", 0, 0.4073, 0.3027], ["O", "4a", 0, 0.4924, 0.752]], "relaxed_in": "r²SCAN", "starting_structure": "a measured one from the Crystallography Open Database"}, "ground_state": {"method": "r²SCAN", "program": "dft", "energy_above_hull_meV_per_atom": 0, "magnetic_order": "none"}, "notes_on_the_results": {"notes": ["The same calculation in plain r²SCAN gives a mean of 204.76 eV. Part of that difference is the core's own, and alike in all of the element's crystals."]}, "run_times": {"this_property": ["HSE06 single point (22 atoms, 16 k-points): 47 s on 16 vCPUs (AMD EPYC).", "r²SCAN DFPT permittivity and Born charges with their ground state (22 atoms, 40 k-points, 120-point k-mesh for the field's response in a reduced basis): 2.7 min on 16 vCPUs (AMD EPYC).", "pydefect, image-charge correction: 2 s on 4 vCPUs (Intel Xeon).", "HSE06 ΔSCF core-level binding energy from a ground state and a spin-polarised core-hole run, 2 runs (88 atoms, 4 k-points): 28 to 30 min each on 32 vCPUs (AMD EPYC).", "r²SCAN single point (22 atoms, 16 k-points): 6 s on 4 vCPUs (AMD EPYC).", "r²SCAN ΔSCF core-level binding energy from a ground state and a spin-polarised core-hole run, 2 runs (88 atoms, 4 k-points): 60 to 86 s each on 16 vCPUs (AMD EPYC).", "Together these used 32 vCPU-hours."]}}